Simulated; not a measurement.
{"formula": "Y3RhIr2Zn2Sn", "space_group": "Amm2", "property": "Mössbauer parameters", "of": {"nucleus": "193Ir"}, "method": {"name": "r²SCAN", "program": "dft", "known_error": "These runs use's own PAW data, which differ from the ground state's."}, "notes": ["Spin–orbit coupling is left out, which can move the gradients at and beside Ir and Sn. In our tests it moved some heavy elements' by next to nothing, and Bi's in Bi₂Se₃ by over half."], "structure": {"cell": {"a": 3.873, "b": 12.61, "c": 7.246}, "sites": [["Y", "2a", 0, 0, 0], ["Y", "4d", 0, 0.2075, 0.3993], ["Rh", "2a", 0, 0, 0.6038], ["Ir", "4e", 0.5, 0.1667, 0.1031], ["Zn", "4e", 0.5, 0.128, 0.7305], ["Sn", "2b", 0.5, 0, 0.3553]], "relaxed_in": "r²SCAN", "starting_structure": "a calculated one from the Open Quantum Materials Database"}, "values": {"sites": {"Ir": {"isomer_shift_mm_per_s": 1.75, "quadrupole_splitting_mm_per_s": 4.27, "Vzz_1e21_V_per_m2": 27.1, "asymmetry": 0.37, "Vzz_axis": "along a"}}}, "ground_state": {"method": "r²SCAN", "program": "dft", "energy_above_hull_meV_per_atom": 43, "magnetic_order": "none"}, "notes_on_the_results": {"notes": ["The parameters are for atoms at rest. Velocities are for the γ ray of 73 keV. The splitting has the sign of eQVzz, for the ground level's tabulated quadrupole moment Q of +751 mb (Stone, IAEA, INDC(NDS)-0833, 2021).", "By Löwdin's projections in the DFT code, Ir's d orbitals hold 8.31 electrons, and dxy + dx²−y² − (dxz + dyz)/2 − dz² is −0.01, with z along the axis of Vzz. These counts move charge from anions to cations, so they compare only between sites with like neighbours, and to about 0.03 electron. A positive imbalance makes Vzz more positive, but uneven p orbitals, which aren't counted, often outweigh it.", "The isomer shift is against Ir metal, from the density at the nucleus by a straight line that is fitted to the measured shifts of 7 sites. So few sites make the known error itself unsure, and five of them are complex ions, which we calculated in salts of our own choice."]}, "run_times": {"this_property": ["r²SCAN single point with electric field gradients (9 atoms, 2,304 k-points): 5.8 min on 4 vCPUs (Intel Xeon).", "r²SCAN single point with electric field gradients on a coarser k-mesh as a check (9 atoms, 1,040 k-points): 60 s on 4 vCPUs (Intel Xeon).", "r²SCAN single point (9 atoms, 540 k-points): 53 s on 4 vCPUs (AMD EPYC).", "Together these used 31 vCPU-minutes."]}}